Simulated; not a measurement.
{"formula": "Ca2IrZn6", "space_group": "P-3m1", "property": "relaxed structure and formation energy", "method": {"name": "r²SCAN", "program": "dft", "known_error": "On alloys and other crystals with few anions or none in our tests, it missed measured formation enthalpies by 0.05 eV per atom and volumes by 1.5% on average. Its competing phases and elements may have used any of our builds. Put on one zero, their energies agreed within 0.13 meV per atom in nine of ten, but about one magnetic run in fifty ended in another state."}, "notes": ["A learned potential took the relaxation's first steps, and DFT finished it. No distortion of lower symmetry was looked for, except any that an order of spins or orbitals brings, so the crystal may be unstable against one.", "The values with spin–orbit coupling rest on a further run, with no atom moved. All the others leave it out.", "The hull is built from a list of measured and predicted phases of these elements, in the same method. Most of those were relaxed by a learned potential and then loosely by DFT, which in a few left the potential's cell as it was.", "In our tests the cohesive energies of 22 transition metals missed by 0.4 eV per atom on average, and a compound carries its elements' errors in proportion.", "The states at the Fermi level are averaged over about 0.1 eV.", "The formation energy is relative to fcc Ca, fcc Ir and hcp Zn.", "Our list of phases has no other structure of this formula, so none was compared."], "values": {"formation_energy_eV_per_atom": -0.334, "energy_above_hull_meV_per_atom": 22, "cohesive_energy_eV_per_atom": 2.57, "band_gap_eV": 0.0, "states_at_fermi_level_per_eV_per_atom": 0.34, "unenhanced_sommerfeld_coefficient_mJ_per_K2_per_mol_of_atoms": 0.8, "density_g_per_cm3": 6.91, "volume_Å3_per_atom": 17.74, "magnetic_order": "none", "formation_energy_with_spin_orbit_eV_per_atom": -0.33, "band_gap_with_spin_orbit_eV": 0.0, "states_at_fermi_level_with_spin_orbit_per_eV_per_atom": 0.34, "dimensions_of_bonding": 3, "is_polar": false, "nearest_neighbours_Å": {"Ir–Zn": 2.58, "Ca–Zn": 3.02}, "neighbours": {"Ca": "12 Zn (6 at 3.02, 3 at 3.16 and 3 at 3.50 Å), 3 Ir at 3.33 Å and 3 Ca at 3.61 Å", "Ir": "6 Zn at 2.58 Å and 6 Ca at 3.33 Å [icosahedron]", "Zn": "1 Ir at 2.58 Å, 6 Zn (2 at 2.61, 2 at 2.68 and 2 at 2.92 Å) and 4 Ca (2 at 3.02, 1 at 3.16 and 1 at 3.50 Å)"}, "lowest_mixture_of_other_formulas": [{"formula": "CaZn5", "space_group": "P6/mmm", "share_of_atoms": 0.5, "formation_energy_eV_per_atom": -0.263, "structure_is_from": "the Materials Project"}, {"formula": "CaIrZn2", "space_group": "Pnma", "share_of_atoms": 0.333, "formation_energy_eV_per_atom": -0.457, "structure_is_by_analogy": true}, {"formula": "Ca2IrZn3", "space_group": "P6_3/mmc", "share_of_atoms": 0.167, "formation_energy_eV_per_atom": -0.436, "structure_is_from": "Alexandria"}], "energy_above_that_mixture_meV_per_atom": 22}, "structure": {"cell": {"a": 5.593, "c": 5.892}, "sites": [["Ca", "2d", "1/3", "2/3", 0.1368], ["Ir", "1a", 0, 0, 0], ["Zn", "6i", 0.1739, 0.8261, 0.6689]], "relaxed_in": "r²SCAN", "before_relaxation": {"source": "a calculated one from the Alexandria database", "space_group": "P-3m1", "cell": {"a": 5.701, "c": 5.881}, "sites": [["Ca", "2d", "1/3", "2/3", 0.1419], ["Ir", "1a", 0, 0, 0], ["Zn", "6i", 0.1751, 0.8249, 0.6701]]}}, "notes_on_the_results": {"notes": ["The relaxed crystal is itself among the listed phases, one from Alexandria.", "No lower state came from starting with parallel or opposed spins."]}, "run_times": {"relaxation_and_ground_state": ["The learned potential PET-MAD, first guess at the structure, which DFT may not use (9 atoms): 14 s on 4 vCPUs (AMD EPYC).", "r²SCAN single point, 7 runs (9 atoms): from 7 s (243 k-points, light settings) to 15 s (675 k-points) on 4 vCPUs (AMD EPYC), summing to 73 s.", "r²SCAN single point, 3 runs (18 atoms, 144 k-points, spin-polarised, light settings): 6 to 17 s each on 16 vCPUs (AMD EPYC), summing to 39 s.", "r²SCAN relaxation (9 atoms, 336 k-points, 5 steps): 11 s on 16 vCPUs (AMD EPYC).", "r²SCAN single point with band energies (9 atoms, 336 k-points, bands at 189 k-points): 12 s on 16 vCPUs (AMD EPYC).", "r²SCAN single point with density of states (9 atoms, 135 k-points, 1,080-point k-mesh for the density of states): 13 s on 4 vCPUs (AMD EPYC).", "r²SCAN+SOC single point with density of states (9 atoms, 135 k-points, 1,080-point k-mesh for the density of states): 23 s on 16 vCPUs (AMD EPYC).", "Together these used 29 vCPU-minutes."]}}